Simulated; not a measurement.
{"formula": "Fe3C", "space_group": "Pnma", "property": "Bader charges", "method": {"name": "r²SCAN, with Bader's analysis of the density", "program": "our DFT code", "known_error": "In our tests on over 100 crystals, our DFT code's and VASP's mean charges of an element differed by 0.01 e in the median, and by about 0.3 e at most, in perchlorates, where our DFT code's match a calculation with all the electrons."}, "notes": ["A Bader charge is not an oxidation state: in a salt it's usually smaller, and in an alloy it also counts how the atoms share the space.", "Our own script averages the atoms' charges, and gives any maximum of the density on a bond between two like atoms of a non-metal or metalloid to those atoms.", "Electrons between the atoms, as in an electride, count as an atom's unless the density has a maximum there.", "The remaining notes are on the crystal's structure and ground state.", "A real form can lie above another if it is made at high pressure or temperature. DFT can also misrank two forms, as r²SCAN puts rutile above anatase, and hcp Co above bcc.", "r²SCAN puts the magnetic metals Cr, Fe and Co too low in energy beside many of their compounds, so one that has been made can seem unstable, most of all where that element is among its competing phases.", "r²SCAN can give a metal moments that are too large, or that the real one lacks, and can choose the wrong order."], "caution": "The crystal's structure or ground state is in some doubt; see the notes after the results.", "values": {"mean_charges_e": {"Fe": 0.44, "C": -1.33}, "mean_basin_volumes_Å3": {"Fe": 9.9, "C": 8.8}}, "structure": {"cell": {"a": 5.172, "b": 6.53, "c": 4.559}, "sites": [["Fe", "4c", 0.0394, 0.25, 0.1654], ["Fe", "8d", 0.1748, 0.0618, 0.6631], ["C", "4c", 0.3738, 0.25, 0.9386]], "relaxed_in": "r²SCAN", "starting_structure": "a measured one from the Crystallography Open Database"}, "ground_state": {"method": "r²SCAN", "program": "our DFT code", "energy_above_hull_meV_per_atom": 157, "magnetic_order": "ferromagnetic"}, "notes_on_the_results": {"notes": ["The remaining notes are on the crystal's structure and ground state.", "Another structure of this formula, one from the Materials Project in space group P6_322, lies 8 meV per atom below the crystal."]}, "run_times": {"this_property": ["Our DFT code, r²SCAN single point with Bader charges (16 atoms, 560 k-points, spin-polarised): 52 s on 16 vCPUs (AMD EPYC)."]}}